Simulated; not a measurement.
{"formula": "C9H13Cl3N2O", "space_group": "P-1", "property": "relaxed structure and formation energy", "method": {"name": "r²SCAN+rVV10", "program": "dft", "known_error": "On molecular and organic crystals with hydrogen in our tests, none with a Hubbard U, it put 14 formation energies 0.1 eV per atom below their measured enthalpies, and made volumes 5% too small, on average. Its competing phases and elements may have used any of our builds. Put on one zero, their energies agreed within 0.13 meV per atom in nine of ten, but about one magnetic run in fifty ended in another state."}, "notes": ["The hull is built from a list of measured and predicted phases of these elements, in the same method. Most of those were relaxed by a learned potential and then loosely by DFT, which in a few left the potential's cell as it was.", "The formation energy leaves out zero-point energy, which matters with so much hydrogen, and in our tests those of compounds rich in N–H bonds lay 0.06 to 0.19 eV per atom below their measured enthalpies.", "The cohesive energy is relative to free atoms, and not to free molecules.", "An organic compound can lie far above the hull and still keep, since its bonds change only over high barriers.", "The groups are judged by their atoms' distances, and leave out bonds to metals.", "A label such as C1 counts that element's sites, in the structure's order.", "The formation energy is relative to graphite, H₂ molecules, O₂ molecules, N₂ molecules and Cl₂ molecules.", "Our list of phases has no other structure of this formula, so none was compared.", "In a crystal of molecules, the gap in r²SCAN+rVV10 was typically 35 to 45% narrower than by G₀W₀ in our tests."], "values": {"formation_energy_eV_per_atom": -0.236, "energy_above_hull_meV_per_atom": 263, "cohesive_energy_eV_per_atom": 4.38, "band_gap_eV": 3.4, "gap_is_direct": false, "least_direct_gap_eV": 3.41, "density_g_per_cm3": 1.47, "volume_Å3_per_atom": 10.93, "magnetic_order": "none", "covalent_groups_of_non_metals_per_formula_unit": {"C5HCl3NO": 1, "C4H12N": 1}, "dimensions_of_bonding": 0, "is_polar": false, "nearest_neighbours_Å": {"H–N": 1.04, "C–H": 1.08, "C–O": 1.27, "C–N": 1.31, "C–C": 1.37, "C–Cl": 1.73}, "neighbours": {"C1": "1 N at 1.31 Å, 1 C at 1.39 Å (N–C–C 124°) and 1 Cl at 1.74 Å", "C2 and C4": "2 C at 1.37 to 1.42 Å (117 to 121° apart) and 1 Cl at 1.73 to 1.74 Å", "C3": "1 O at 1.27 Å, 1 N at 1.36 Å and 1 C at 1.42 Å", "C5": "1 H at 1.08 Å and 2 C at 1.37 and 1.40 Å (C–C–C 119°)", "C6 and C8": "3 H at 1.09 Å and 1 C at 1.51 Å", "C7 and C9": "2 H at 1.09 Å (108° apart), 1 N at 1.48 Å and 1 C at 1.51 Å (N–C–C 111°)", "H1, H2, H3, H4, H5, H6, H7, H9, H10, H11 and H12": "1 C at 1.08 to 1.09 Å", "H8 and H13": "1 N at 1.04 to 1.06 Å, facing 1 O at 1.65 to 1.73 Å (N–H···O 151 to 170°)", "O": "1 C at 1.27 Å", "N1": "2 C at 1.31 and 1.36 Å (121° apart)", "N2": "2 H at 1.04 and 1.06 Å (103° apart) and 2 C at 1.48 Å (C–N–C 113°)", "Cl1, Cl2 and Cl3": "1 C at 1.73 to 1.74 Å"}, "lowest_mixture_of_other_formulas": [{"formula": "NH4Cl", "space_group": "P-43m", "share_of_atoms": 0.429, "formation_energy_eV_per_atom": -0.706, "structure_is_from": "the Materials Project"}, {"formula": "C", "share_of_atoms": 0.304}, {"formula": "(H3O)Cl", "space_group": "R3m", "share_of_atoms": 0.179, "formation_energy_eV_per_atom": -0.969, "structure_is_from": "the Materials Project"}, {"formula": "CH4", "space_group": "I-43m", "share_of_atoms": 0.089, "formation_energy_eV_per_atom": -0.258, "structure_is_from": "the Materials Project"}], "energy_above_that_mixture_meV_per_atom": 263}, "structure": {"cell": {"a": 7.462, "b": 8.761, "c": 10.872, "alpha": 106.9, "beta": 105.29, "gamma": 104.75}, "sites": [["C", "2i", 0.0016, 0.2425, 0.0277], ["C", "2i", 0.029, 0.8663, 0.7683], ["C", "2i", 0.1426, 0.2716, 0.2547], ["C", "2i", 0.1691, 0.8928, 1.0009], ["C", "2i", 0.182, 0.9485, 0.8945], ["C", "2i", 0.23, 0.5412, 0.69], ["C", "2i", 0.3327, 0.4222, 0.7239], ["C", "2i", 0.3428, 0.7776, 0.4342], ["C", "2i", 0.4588, 0.7412, 0.3411], ["H", "2i", 0.1238, 0.4822, 0.5837], ["H", "2i", 0.1495, 0.5705, 0.7588], ["H", "2i", 0.2261, 0.302, 0.7111], ["H", "2i", 0.2266, 0.6605, 0.4173], ["H", "2i", 0.3111, 0.0544, 0.9119], ["H", "2i", 0.2721, 0.8662, 0.4119], ["H", "2i", 0.3376, 0.6612, 0.7035], ["H", "2i", 0.3503, 0.3329, 0.5288], ["H", "2i", 0.361, 0.6826, 0.2327], ["H", "2i", 0.4406, 0.4805, 0.8297], ["H", "2i", 0.425, 0.1425, 0.6434], ["H", "2i", 0.4401, 0.8343, 0.5429], ["H", "2i", 0.4475, 0.5077, 0.3568], ["O", "2i", 0.2879, 0.3493, 0.3695], ["N", "2i", 0.1489, 0.3206, 0.1478], ["N", "2i", 0.4434, 0.3796, 0.632], ["Cl", "2i", 0.0313, 0.315, 0.8983], ["Cl", "2i", 0.04, 0.9261, 0.6308], ["Cl", "2i", 0.3591, 0.9945, 0.1611]], "relaxed_in": "r²SCAN+rVV10", "before_relaxation": {"source": "a measured one from the Crystallography Open Database", "space_group": "P-1", "cell": {"a": 7.527, "b": 9.196, "c": 10.978, "alpha": 106.36, "beta": 105.32, "gamma": 105.28}, "sites": [["C", "2i", 0.0025, 0.2412, 0.0326], ["C", "2i", 0.026, 0.8628, 0.766], ["C", "2i", 0.1407, 0.2726, 0.2574], ["C", "2i", 0.1627, 0.889, 0.9953], ["C", "2i", 0.1741, 0.9423, 0.8906], ["C", "2i", 0.2531, 0.548, 0.7041], ["C", "2i", 0.3417, 0.4271, 0.727], ["C", "2i", 0.3533, 0.7672, 0.4361], ["C", "2i", 0.4621, 0.7317, 0.3432], ["H", "2i", 0.1706, 0.5097, 0.6098], ["H", "2i", 0.1748, 0.5625, 0.7596], ["H", "2i", 0.238, 0.3284, 0.7128], ["H", "2i", 0.2592, 0.667, 0.4263], ["H", "2i", 0.2819, 0.0317, 0.9055], ["H", "2i", 0.2852, 0.8362, 0.4133], ["H", "2i", 0.3565, 0.65, 0.7284], ["H", "2i", 0.3615, 0.3471, 0.5479], ["H", "2i", 0.3714, 0.6891, 0.2494], ["H", "2i", 0.4332, 0.4701, 0.8207], ["H", "2i", 0.4354, 0.1681, 0.6413], ["H", "2i", 0.4454, 0.821, 0.5287], ["H", "2i", 0.458, 0.5204, 0.3528], ["O", "2i", 0.2819, 0.3509, 0.3722], ["N", "2i", 0.1471, 0.3201, 0.1527], ["N", "2i", 0.4468, 0.3877, 0.6347], ["Cl", "2i", 0.0318, 0.312, 0.9057], ["Cl", "2i", 0.0339, 0.9241, 0.6318], ["Cl", "2i", 0.3502, 0.9878, 0.1549]]}}, "measured": ["Measured at 298 K: a = 7.527 Å, b = 9.196 Å, c = 10.978 Å, α = 106.36°, β = 105.32° and γ = 105.28° (Acta Crystallographica E, 2006; COD 2208565). The relaxed volume is 6.5% smaller. In the measured cell, the relaxed fractional coordinates put every atom but H within 0.19 Å of its measured place, and every H within 0.36 Å. A measured place of H is often rough, above all where it was found with X-rays, which hardly see H and put it too near the atom that it is bonded to."], "notes_on_the_results": {"notes": ["DFT reaches this structure both by itself and after a learned potential has taken the relaxation's first steps. No distortion of lower symmetry was looked for, except any that an order of spins or orbitals brings, so the crystal may be unstable against one.", "Its volume ends 6% smaller than in the measured structure from which it began. The calculation leaves out thermal and zero-point expansion.", "The strongest bonds, judged by their lengths, form separate C₄H₁₂N and C₅HONCl₃ groups, and the shortest contact between those is H–O at 1.65 Å. Between atoms other than H it is O–N at 2.69 Å.", "No moments survive from a start with parallel spins.", "The band gap is indirect, from a point near k = (0.37, −0.21, 0.32) to the zone-boundary point k = (0.5, −0.5, 0). The least direct gap lies at the zone-boundary point k = (0.5, −0.5, 0). Here k is in the reciprocal axes of the conventional cell."]}, "run_times": {"relaxation_and_ground_state": ["The learned potential PET-MAD, first guess at the structure, which DFT may not use (56 atoms): 20 s on 4 vCPUs (Intel Xeon).", "r²SCAN+rVV10 single point, 2 runs (56 atoms, 18 k-points, spin-polarised): 16 to 20 s each on 16 vCPUs (Intel Xeon).", "r²SCAN+rVV10 relaxation, 3 runs (56 atoms): from 15 s (12 k-points, 13 steps) to 45 s (18 k-points, 12 steps) on 16 vCPUs, summing to 97 s.", "r²SCAN+rVV10 single point with band energies, 3 runs (56 atoms, 18 k-points): from 9 s (bands at 15 k-points) to 37 s (bands at 94 k-points) on 16 vCPUs, summing to 59 s.", "Together these used 53 vCPU-minutes."]}}